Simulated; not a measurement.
{"material": "amorphous Hf₆₄Sr₃₆ oxide", "nominal_atomic_percent": {"Hf": 24.24, "O": 62.12, "Sr": 13.64}, "how_its_cells_were_made": "The learned potential PET-MAD-S 1.6 cooled 6 melts of about 99 atoms (starting temperature 4400 to 4500 K) at 97 to 290 K/ps, with its pressure corrected to DFT's, to 45% of their starting temperature, and then to 300 K in a few ps. VASP, in r²SCAN+rVV10 without spin, then relaxed each glass's atoms and volume at 0 K. Springs kept the hot anions from pairing. So fast a quench leaves more disorder than a real glass has, and the composition may really crystallise or unmix.", "cell": "Number 5 of 6. One cell's values scatter about the glass's.", "atoms_in_the_cell": {"Hf": 24, "O": 62, "Sr": 14}, "structure": {"method": "A learned potential's quench, last relaxed in r²SCAN+rVV10 by our DFT code.", "cubic_cell_side_angstrom": 11.268, "positions_angstrom": {"Hf": [[6.1, 9.21, 1.51], [8.59, 2.06, 10.25], [10.26, 6.13, 3.09], [4.0, 9.41, 9.03], [9.29, 3.51, 1.59], [9.42, 1.96, 4.58], [10.74, 4.59, 9.44], [5.38, 3.27, 10.58], [6.7, 3.85, 4.74], [10.63, 1.59, 7.31], [6.62, 5.37, 1.43], [1.03, 3.44, 4.1], [7.25, 10.41, 9.93], [3.6, 2.93, 2.02], [3.92, 0.12, 0.4], [1.77, 2.01, 10.17], [1.6, 8.67, 1.99], [9.73, 9.64, 7.57], [0.94, 9.96, 10.36], [6.35, 8.98, 7.12], [2.43, 0.32, 7.35], [7.84, 10.72, 4.95], [3.75, 2.17, 5.14], [1.2, 5.54, 0.8]], "O": [[5.32, 3.38, 6.07], [10.23, 2.58, 9.01], [5.97, 5.19, 3.47], [8.51, 5.7, 2.11], [2.86, 11.17, 9.62], [8.03, 8.9, 8.66], [3.93, 1.61, 7.13], [0.28, 7.09, 2.02], [4.96, 2.59, 3.52], [9.36, 3.94, 10.89], [0.42, 0.59, 10.62], [2.45, 1.62, 0.84], [0.36, 10.96, 7.4], [11.24, 5.13, 4.5], [4.65, 4.52, 0.95], [9.38, 0.08, 6.26], [9.25, 1.63, 0.89], [6.95, 0.83, 10.91], [11.24, 9.2, 0.58], [2.69, 0.29, 5.37], [5.1, 9.72, 10.94], [10.91, 4.68, 1.7], [7.15, 3.49, 0.92], [10.76, 8.23, 6.69], [7.08, 9.66, 3.26], [5.2, 7.89, 8.56], [2.37, 10.18, 0.86], [2.62, 8.35, 3.69], [5.78, 10.54, 8.53], [7.3, 1.46, 4.9], [8.13, 9.02, 6.1], [2.45, 8.47, 9.86], [0.15, 6.25, 10.5], [2.21, 4.44, 2.45], [9.13, 2.74, 6.46], [4.78, 4.77, 9.39], [1.27, 3.89, 10.67], [6.08, 10.66, 5.97], [2.63, 6.93, 1.12], [7.77, 9.33, 0.39], [2.4, 2.03, 3.44], [10.71, 2.59, 3.05], [3.08, 9.64, 7.28], [2.59, 3.74, 5.42], [9.3, 5.76, 8.71], [0.47, 9.92, 3.07], [9.51, 7.66, 3.97], [0.66, 4.99, 7.88], [4.91, 1.85, 0.88], [9.19, 0.21, 3.56], [8.29, 3.29, 3.46], [10.79, 9.09, 9.23], [8.7, 0.29, 9.02], [4.85, 10.71, 2.09], [7.57, 5.26, 5.79], [7.0, 3.01, 9.32], [5.43, 7.99, 5.7], [6.85, 6.21, 10.94], [3.76, 2.36, 9.86], [1.4, 1.99, 8.13], [5.62, 7.38, 1.95], [0.14, 2.13, 5.47]], "Sr": [[9.91, 5.79, 6.4], [0.96, 9.53, 5.25], [4.31, 9.86, 4.53], [6.89, 5.39, 8.36], [3.72, 6.24, 3.32], [3.07, 3.93, 7.84], [1.01, 7.33, 8.33], [0.39, 0.71, 1.87], [6.87, 1.32, 2.17], [9.54, 9.44, 2.29], [7.17, 7.22, 4.31], [4.43, 6.73, 10.73], [9.16, 7.41, 10.52], [6.44, 1.51, 7.34]]}}, "density": {"method": "The volume that VASP's r²SCAN+rVV10 gave after the learned potential's quench.", "known_error": "It was 4% from the measured density (root mean square) in 45 oxide glasses and dense films.", "g_per_cm3": 7.55}, "thermal_conductivity": {"method": "Calculated by the harmonic theory of Allen and Feldman, in r²SCAN+rVV10 without spin, by our plane-wave PAW DFT code. That relaxed the cell's atoms again at its volume, to 0.003 eV/Å, and found its force constants by perturbation theory, at 500 eV and Γ. They were interpolated to 4×4×4 wavevectors, with the long-ranged forces of the Born charges. A mode's diffusivity sums its couplings to the others by the heat flux, and we gave that sum's delta function a Gaussian's standard deviation of 1 meV, which is four spacings of the lower half of the modes. The modes have Bose–Einstein statistics, and the structure is frozen at every temperature. Anharmonicity, the long free paths of sound waves, any electrons' heat and a film's interfaces are left out.", "known_error": "It usually reads low, and it failed its check on films. For about 55 bulk oxide glasses at room temperature, it gave a median 0.8 of the measured value, and 0.65 to 1.1 for eight in ten. About a quarter of those were measured as diffusivities, which we multiplied by our own heat capacities. For 19 oxide and nitride films the median was 0.8 too, but that range was 0.5 to 1.6, and it predicted the changes between one laboratory's films no better than assuming none. In–Zn and In–Ga–Zn oxides read 0.45 to 0.75, and no oxide of Hf or Zr could be checked. Other temperatures are nearly unchecked, and the cold values can be much lower still, as Si₃N₄'s was at 100 K.", "cautions": ["Some of these results are doubtful; see the notes after them."], "at_300_k_w_per_m_k": 0.7, "along_x_y_and_z_at_300_k_w_per_m_k": [0.693, 0.65, 0.755], "by_temperature_w_per_m_k": {"100 K": 0.385, "150 K": 0.506, "200 K": 0.594, "250 K": 0.656, "300 K": 0.7, "400 K": 0.752, "500 K": 0.781, "600 K": 0.798}, "notes_on_the_results": {"cautions": ["In this cell, some interpolated modes away from Γ are imaginary, and are left out."]}}, "dielectric_response": {"method": "Perturbation theory in r²SCAN+rVV10 by our DFT code, on a shifted 2×2×2 mesh, with the ions' part from the harmonic modes at Γ. One soft mode can dominate that part in a cell.", "known_error": "These weren't themselves checked against measurements. In 356 oxide cells both constants were a median 2% above those of a method in VASP, whose static constant erred by about 25% against measured oxides. That one was 1.6 to 1.8 times too high for five of nine films with much La or Zr, and only 0.4 to 0.6 of the four highest measured constants, those of Nb₂O₅, SrTa₂O₆, LaLuO₃ and a bismuth borate.", "electronic_dielectric_constant": 3.81, "static_dielectric_constant": 15.7, "mean_born_charges_e": {"Hf": 4.58, "O": -2.35, "Sr": 2.54}}, "notes_on_the_results": {"remarks": ["1 of the 6 melts showed Bragg peaks at first, and ended amorphous only when cooled again, faster."]}, "run_times": ["r²SCAN+rVV10 relaxation, perturbation theory with a field and Allen–Feldman sums in our DFT code (100 atoms): 779 s on 16 vCPUs (AMD EPYC)."]}